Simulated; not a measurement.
{"material": "Co(0001) on C(001) (diamond structure)", "family": "metal films on covalent crystals", "design": {"metal": "Co(0001)", "substrate": "diamond(001)"}, "interface": "Co(0001) on C(001) (diamond structure)", "metal_structure": "hcp", "model": "A clean film on a clean face, at 0 K. It is strained to a common cell with at least six of its atoms to a layer, and never to a smaller one or a multiple of that, even where the two lattices match, so it usually meets the face at many different sites. The work of adhesion is the work to part them, or twice the metal's surface energy if that is less. The contact angle follows from it by the Young–Dupré equation.", "method": "r²SCAN+rVV10 with PAW at 450 eV, in the DFT code. The learned potential PET-MAD searched for the face's reconstruction and the film's placing, and DFT relaxed the lowest that it found, with the ceramic's lower half held and the film's outer layers rigid. There is no dipole correction. Each material's crystal and surface energy, and an insulator's band edges, were calculated once beforehand, and aren't among this design's timed runs.", "check_against_measurements": {"summary": "This method failed its check. The work of adhesion was compared with published wetting, mostly read at second hand. Nearly all is of liquid drops, whose works were divided by 0.78, the median ratio of the liquids' measured tensions to the calculated surface energies. On 27 pairs, changes were 0.65 J/m² off, where 0.45 was allowed and predicting none gives 0.61, and the values were 0.7 J/m² too high on average, perhaps because the measured faces were oxidised. Changes of metal on one crystal were 0.44 off, against 0.70, and changes of crystal 0.92, against 0.36. The angle was not scored, and the height and the barrier are unchecked. Only six of the listed crystals were compared, and no film of Sb, Bi or a compound.", "properties": {}}, "warnings": ["The pair was screened for reactions by a potential with no spin, which can miss this metal's."], "work_of_adhesion_J_per_m2": 3.7, "work_to_part_J_per_m2": 3.7, "work_to_part_before_sides_relax_J_per_m2": 6.09, "work_to_part_by_PET_MAD_J_per_m2": 4.02, "given_back_as_sides_relax_J_per_m2": {"film": 0.18, "ceramic": 2.21}, "contact_angle_degrees": 63, "metal_surface_energy_J_per_m2": 2.55, "ceramic_surface_energy_mean_of_both_faces_J_per_m2": 5.57, "first_layer_above_highest_ceramic_atom_angstrom": 1.63, "first_layer_to_nearest_ceramic_atom": {"Co–C": {"least_angstrom": 1.94, "mean_angstrom": 2.07, "film_atoms": 12, "film_atoms_near_the_least": 11, "near_means_within_angstrom": 0.35}}, "in_the_top_angstrom_of_a_cell_of_the_bare_face": "4 C", "area_angstrom2": 63.3, "film_principal_strains": [0.0208, -0.0177], "angle_as_laid_between_film_shortest_in_plane_bond_and_face_shortest_repeat_degrees": 31.0, "k_mesh": [5, 2, 1], "electron_barrier_with_HSE06_edges_eV": 4.29, "ceramic_HSE06_gap_on_its_mesh_eV": 5.34, "barrier_range_over_the_middle_atoms_eV": 0.47, "barrier_definition": "The bulk's HSE06 conduction edge, lined up on the electrostatic potential at the slab's middle atoms, less the slab's r²SCAN+rVV10 Fermi level. The range is the span of those atoms' line-ups. That span is between single sites of a thin, relaxed slab, and isn't the mean's error. In 173 test designs the innermost atoms alone moved the mean by at most about 0.25 eV.", "bulk_HSE06_and_r2SCAN_edges_seconds_on_16_CPUs": 7, "structure_relaxed_by_PET_MAD": {"cell_angstrom": [[5.032, 0.0, 0.0], [0.0, 12.58, 0.0], [0.0, 0.0, 26.386]], "elements": ["C", "C", "C", "C", "C", "C", "C", "C", "C", "C", "C", "C", "C", "C", "C", "C", "C", "C", "C", "C", "C", "C", "C", "C", "C", "C", "C", "C", "C", "C", "C", "C", "C", "C", "C", "C", "C", "C", "C", "C", "C", "C", "C", "C", "C", "C", "C", "C", "C", "C", "C", "C", "C", "C", "C", "C", "C", "C", "C", "C", "C", "C", "C", "C", "C", "C", "C", "C", "C", "C", "C", "C", "C", "C", "C", "C", "C", "C", "C", "C", "C", "C", "C", "C", "C", "C", "C", "C", "C", "C", "C", "C", "C", "C", "C", "C", "C", "C", "C", "C", "Co", "Co", "Co", "Co", "Co", "Co", "Co", "Co", "Co", "Co", "Co", "Co", "Co", "Co", "Co", "Co", "Co", "Co", "Co", "Co", "Co", "Co", "Co", "Co", "Co", "Co", "Co", "Co", "Co", "Co", "Co", "Co", "Co", "Co", "Co", "Co", "Co", "Co", "Co", "Co", "Co", "Co", "Co", "Co", "Co", "Co", "Co", "Co"], "positions_angstrom": [[0.687, 1.26, 5.5], [0.687, 3.776, 5.5], [0.687, 6.292, 5.5], [0.687, 8.807, 5.5], [0.687, 11.323, 5.5], [4.344, 1.26, 5.5], [4.344, 3.776, 5.5], [4.344, 6.292, 5.5], [4.344, 8.808, 5.5], [4.344, 11.323, 5.5], [1.165, 0.002, 6.179], [1.165, 2.517, 6.179], [1.165, 5.033, 6.179], [1.165, 7.549, 6.179], [1.165, 10.065, 6.179], [3.866, 0.002, 6.179], [3.866, 2.518, 6.179], [3.866, 5.034, 6.179], [3.866, 7.549, 6.179], [3.866, 10.065, 6.179], [5.031, 0.001, 7.237], [5.031, 2.517, 7.237], [5.031, 5.033, 7.237], [5.031, 7.549, 7.237], [5.031, 10.065, 7.237], [2.516, 0.001, 6.983], [2.516, 2.517, 6.983], [2.516, 5.033, 6.983], [2.516, 7.549, 6.983], [2.516, 10.065, 6.983], [2.516, 1.259, 7.928], [2.516, 3.775, 7.928], [2.516, 6.291, 7.928], [2.516, 8.806, 7.928], [2.516, 11.322, 7.928], [5.032, 1.259, 8.072], [5.032, 3.775, 8.072], [5.032, 6.291, 8.072], [5.032, 8.807, 8.072], [5.032, 11.323, 8.072], [1.258, 1.258, 8.896], [1.258, 3.774, 8.896], [1.258, 6.29, 8.896], [1.258, 8.806, 8.896], [1.258, 11.322, 8.896], [3.774, 1.258, 8.896], [3.774, 3.774, 8.896], [3.774, 6.29, 8.896], [3.774, 8.806, 8.896], [3.774, 11.322, 8.896], [1.279, -0.002, 9.778], [1.274, 2.516, 9.777], [1.279, 5.034, 9.779], [1.276, 7.546, 9.795], [1.276, 10.065, 9.795], [3.752, -0.001, 9.778], [3.757, 2.516, 9.777], [3.752, 5.034, 9.779], [3.754, 7.546, 9.795], [3.754, 10.065, 9.794], [-0.001, 0.002, 10.619], [-0.001, 2.516, 10.639], [-0.001, 5.031, 10.621], [-0.001, 7.538, 10.655], [-0.001, 10.074, 10.654], [2.515, 0.001, 10.71], [2.515, 2.516, 10.684], [2.515, 5.032, 10.712], [2.515, 7.552, 10.731], [2.515, 10.059, 10.73], [2.515, 1.284, 11.594], [2.515, 3.748, 11.594], [2.515, 6.302, 11.632], [2.515, 8.806, 11.674], [2.515, 11.31, 11.628], [5.03, 11.373, 11.514], [5.031, 1.224, 11.485], [5.03, 3.808, 11.485], [5.03, 6.24, 11.518], [5.03, 8.806, 11.502], [1.206, 1.264, 12.442], [1.205, 3.767, 12.442], [1.203, 6.258, 12.489], [1.176, 8.807, 12.505], [1.203, 11.354, 12.483], [3.824, 1.264, 12.443], [3.824, 3.767, 12.442], [3.825, 6.259, 12.489], [3.852, 8.807, 12.505], [3.826, 11.354, 12.483], [1.217, 0.046, 13.348], [0.808, 2.514, 13.216], [1.214, 4.983, 13.35], [0.806, 7.524, 13.297], [0.804, 10.091, 13.289], [3.812, 0.046, 13.347], [4.219, 2.515, 13.216], [3.813, 4.983, 13.35], [4.222, 7.525, 13.298], [4.222, 10.091, 13.29], [5.029, 17.31, 14.824], [6.306, 19.4, 15.064], [5.028, 12.862, 14.816], [6.275, 15.109, 15.055], [7.545, 17.3, 14.772], [3.752, 19.4, 15.065], [5.032, 8.798, 15.138], [6.298, 10.787, 15.052], [7.546, 12.866, 14.771], [3.784, 15.11, 15.056], [7.546, 8.805, 15.17], [3.762, 10.787, 15.054], [5.029, 15.818, 16.931], [6.296, 17.87, 16.94], [5.03, 11.623, 16.947], [6.294, 13.68, 16.916], [7.546, 15.822, 16.93], [3.763, 17.87, 16.94], [5.029, 19.946, 16.982], [6.29, 9.513, 16.998], [7.546, 11.636, 16.949], [3.766, 13.68, 16.916], [7.545, 19.954, 16.998], [3.77, 9.512, 16.999], [5.03, 17.213, 18.882], [6.288, 19.31, 18.882], [5.03, 13.02, 18.882], [6.288, 15.116, 18.882], [7.546, 17.213, 18.882], [3.772, 19.31, 18.882], [5.03, 8.827, 18.882], [6.288, 10.923, 18.882], [7.546, 13.02, 18.882], [3.772, 15.116, 18.882], [7.546, 8.827, 18.882], [3.772, 10.923, 18.882], [5.03, 15.815, 20.886], [6.288, 17.912, 20.886], [5.03, 11.622, 20.886], [6.288, 13.719, 20.886], [7.546, 15.815, 20.886], [3.772, 17.912, 20.886], [5.03, 20.008, 20.886], [6.288, 9.525, 20.886], [7.546, 11.622, 20.886], [3.772, 13.719, 20.886], [7.546, 20.008, 20.886], [3.772, 9.525, 20.886]]}, "structure_relaxed_by_DFT": {"cell_angstrom": [[5.032, 0.0, 0.0], [0.0, 12.58, 0.0], [0.0, 0.0, 26.386]], "elements": ["C", "C", "C", "C", "C", "C", "C", "C", "C", "C", "C", "C", "C", "C", "C", "C", "C", "C", "C", "C", "C", "C", "C", "C", "C", "C", "C", "C", "C", "C", "C", "C", "C", "C", "C", "C", "C", "C", "C", "C", "C", "C", "C", "C", "C", "C", "C", "C", "C", "C", "C", "C", "C", "C", "C", "C", "C", "C", "C", "C", "C", "C", "C", "C", "C", "C", "C", "C", "C", "C", "C", "C", "C", "C", "C", "C", "C", "C", "C", "C", "C", "C", "C", "C", "C", "C", "C", "C", "C", "C", "C", "C", "C", "C", "C", "C", "C", "C", "C", "C", "Co", "Co", "Co", "Co", "Co", "Co", "Co", "Co", "Co", "Co", "Co", "Co", "Co", "Co", "Co", "Co", "Co", "Co", "Co", "Co", "Co", "Co", "Co", "Co", "Co", "Co", "Co", "Co", "Co", "Co", "Co", "Co", "Co", "Co", "Co", "Co", "Co", "Co", "Co", "Co", "Co", "Co", "Co", "Co", "Co", "Co", "Co", "Co"], "positions_angstrom": [[0.687, 1.26, 5.5], [0.687, 3.776, 5.5], [0.687, 6.292, 5.5], [0.687, 8.807, 5.5], [0.687, 11.323, 5.5], [4.344, 1.26, 5.5], [4.344, 3.776, 5.5], [4.344, 6.292, 5.5], [4.344, 8.808, 5.5], [4.344, 11.323, 5.5], [1.165, 0.002, 6.179], [1.165, 2.517, 6.179], [1.165, 5.033, 6.179], [1.165, 7.549, 6.179], [1.165, 10.065, 6.179], [3.866, 0.002, 6.179], [3.866, 2.518, 6.179], [3.866, 5.034, 6.179], [3.866, 7.549, 6.179], [3.866, 10.065, 6.179], [5.031, 0.001, 7.237], [5.031, 2.517, 7.237], [5.031, 5.033, 7.237], [5.031, 7.549, 7.237], [5.031, 10.065, 7.237], [2.516, 0.001, 6.983], [2.516, 2.517, 6.983], [2.516, 5.033, 6.983], [2.516, 7.549, 6.983], [2.516, 10.065, 6.983], [2.516, 1.259, 7.928], [2.516, 3.775, 7.928], [2.516, 6.291, 7.928], [2.516, 8.806, 7.928], [2.516, 11.322, 7.928], [5.032, 1.259, 8.072], [5.032, 3.775, 8.072], [5.032, 6.291, 8.072], [5.032, 8.807, 8.072], [5.032, 11.323, 8.072], [1.258, 1.258, 8.896], [1.258, 3.774, 8.896], [1.258, 6.29, 8.896], [1.258, 8.806, 8.896], [1.258, 11.322, 8.896], [3.774, 1.258, 8.896], [3.774, 3.774, 8.896], [3.774, 6.29, 8.896], [3.774, 8.806, 8.896], [3.774, 11.322, 8.896], [1.279, -0.004, 9.784], [1.274, 2.516, 9.783], [1.28, 5.032, 9.778], [1.278, 7.544, 9.786], [1.278, 10.068, 9.79], [3.752, -0.004, 9.784], [3.758, 2.516, 9.783], [3.752, 5.032, 9.778], [3.754, 7.544, 9.786], [3.754, 10.068, 9.79], [-0.0, -0.002, 10.632], [-0.0, 2.516, 10.648], [-0.0, 5.029, 10.62], [0.0, 7.533, 10.638], [-0.0, 10.077, 10.645], [2.516, -0.002, 10.72], [2.516, 2.516, 10.694], [2.516, 5.031, 10.712], [2.516, 7.55, 10.719], [2.516, 10.059, 10.726], [2.516, 1.283, 11.607], [2.516, 3.75, 11.606], [2.516, 6.305, 11.624], [2.516, 8.801, 11.651], [2.516, 11.299, 11.642], [5.032, 11.362, 11.528], [5.032, 1.221, 11.499], [5.032, 3.812, 11.495], [5.032, 6.24, 11.506], [5.032, 8.804, 11.468], [1.21, 1.259, 12.457], [1.209, 3.781, 12.456], [1.208, 6.262, 12.474], [1.177, 8.797, 12.462], [1.209, 11.34, 12.5], [3.821, 1.259, 12.457], [3.823, 3.781, 12.456], [3.824, 6.262, 12.474], [3.855, 8.797, 12.462], [3.823, 11.34, 12.5], [1.221, 0.036, 13.357], [0.799, 2.522, 13.229], [1.222, 5.009, 13.348], [0.797, 7.534, 13.242], [0.803, 10.042, 13.277], [3.81, 0.035, 13.358], [4.233, 2.522, 13.229], [3.809, 5.009, 13.348], [4.234, 7.534, 13.242], [4.23, 10.042, 13.277], [5.031, 17.288, 14.869], [6.321, 19.441, 15.034], [5.032, 13.008, 14.85], [6.296, 15.174, 15.114], [7.548, 17.288, 14.818], [3.744, 19.441, 15.034], [5.033, 8.935, 15.07], [6.307, 10.99, 15.035], [7.547, 13.007, 14.79], [3.768, 15.174, 15.114], [7.548, 8.909, 15.125], [3.757, 10.99, 15.035], [5.032, 15.826, 17.011], [6.288, 17.886, 16.925], [5.032, 11.635, 16.95], [6.294, 13.716, 16.963], [7.547, 15.833, 17.021], [3.775, 17.886, 16.925], [5.032, 19.987, 16.969], [6.284, 9.525, 17.019], [7.548, 11.632, 16.98], [3.77, 13.716, 16.963], [7.548, 19.988, 16.996], [3.78, 9.524, 17.019], [5.032, 17.259, 19.02], [6.29, 19.356, 19.02], [5.032, 13.066, 19.02], [6.29, 15.162, 19.02], [7.548, 17.259, 19.02], [3.774, 19.356, 19.02], [5.032, 8.873, 19.02], [6.29, 10.969, 19.02], [7.548, 13.066, 19.02], [3.774, 15.162, 19.02], [7.548, 8.873, 19.02], [3.774, 10.969, 19.02], [5.032, 15.861, 21.024], [6.29, 17.958, 21.024], [5.032, 11.668, 21.024], [6.29, 13.765, 21.024], [7.548, 15.861, 21.024], [3.774, 17.958, 21.024], [5.032, 20.054, 21.024], [6.29, 9.571, 21.024], [7.548, 11.668, 21.024], [3.774, 13.765, 21.024], [7.548, 20.054, 21.024], [3.774, 9.571, 21.024]]}, "run_times": ["search of a film's placings with PET-MAD (148 atoms): 115 s on 16 vCPUs (Intel Xeon).", "r²SCAN+rVV10 relaxation of a slab (148 atoms): 376 s on 60 vCPUs (AMD EPYC).", "r²SCAN+rVV10 relaxation of a slab, 4 runs (48 to 100 atoms): 48 to 783 s each on 16 vCPUs (AMD EPYC, Intel Xeon).", "r²SCAN+rVV10 levels of a slab (148 atoms): 87 s on 60 vCPUs (Intel Xeon)."]}